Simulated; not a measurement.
{"formula": "Ni4RuZn5", "space_group": "Pmmm", "property": "relaxed structure and formation energy", "method": {"name": "r²SCAN", "program": "dft", "known_error": "On alloys and other crystals with few anions or none in our tests, it missed measured formation enthalpies by 0.05 eV per atom and volumes by 1.5% on average. Its competing phases and elements may have used any of our builds. Put on one zero, their energies agreed within 0.13 meV per atom in nine of ten, but about one magnetic run in fifty ended in another state."}, "notes": ["A learned potential took the relaxation's first steps, and DFT finished it. No distortion of lower symmetry was looked for, except any that an order of spins or orbitals brings, so the crystal may be unstable against one.", "The hull is built from a list of measured and predicted phases of these elements, in the same method. Most of those were relaxed by a learned potential and then loosely by DFT, which in a few left the potential's cell as it was.", "In our tests the cohesive energies of 22 transition metals missed by 0.4 eV per atom on average, and a compound carries its elements' errors in proportion.", "The states at the Fermi level are averaged over about 0.1 eV.", "A label such as Ni1 counts that element's sites, in the structure's order.", "Our list of phases has no other structure of this formula, so none was compared.", "The calculation leaves out spin–orbit coupling, which is strong on Ru, and can change or remove the moments, and with them the order and any gap.", "r²SCAN can give a metal moments that are too large, or that the real one lacks, and can choose the wrong order."], "caution": "Some of these results are doubtful; see the notes after them.", "structure": {"cell": {"a": 2.752, "b": 6.196, "c": 14.031}, "sites": [["Ni", "4u", 0, 0.2487, 0.21], ["Ni", "4u", 0, 0.2502, 0.4032], ["Ru", "2m", 0, 0.2532, 0], ["Zn", "1d", 0.5, 0, 0.5], ["Zn", "1h", 0.5, 0.5, 0.5], ["Zn", "2s", 0.5, 0, 0.1111], ["Zn", "2s", 0.5, 0, 0.306], ["Zn", "2t", 0.5, 0.5, 0.1132], ["Zn", "2t", 0.5, 0.5, 0.3057]], "relaxed_in": "r²SCAN", "before_relaxation": {"source": "a calculated one from the Alexandria database", "space_group": "P4/mmm", "cell": {"a": 2.945, "c": 14.361}, "sites": [["Ni", "2g", 0, 0, 0.2091], ["Ni", "2g", 0, 0, 0.4028], ["Ru", "1a", 0, 0, 0], ["Zn", "1d", 0.5, 0.5, 0.5], ["Zn", "2h", 0.5, 0.5, 0.1104], ["Zn", "2h", 0.5, 0.5, 0.3053]]}}, "values": {"formation_energy_eV_per_atom": -0.185, "energy_above_hull_meV_per_atom": 42, "cohesive_energy_eV_per_atom": 3.41, "band_gap_eV": 0.0, "states_at_fermi_level_per_eV_per_atom": 0.37, "unenhanced_sommerfeld_coefficient_mJ_per_K2_per_mol_of_atoms": 0.87, "density_g_per_cm3": 9.2, "volume_Å3_per_atom": 11.96, "magnetic_order": "antiferromagnetic", "kind_of_order_is_decided_in_this_method": false, "net_moment_μB_per_formula_unit": 0.0, "dimensions_of_bonding": 3, "is_polar": false, "nearest_neighbours_Å": {"Ni–Zn": 2.47, "Ru–Zn": 2.6}, "neighbours": {"Ni1": "8 Zn (4 at 2.47, 2 at 2.48 and 2 at 2.49 Å), 3 Ni (1 at 2.71 and 2 at 2.75 Å) and 1 Ru at 2.95 Å", "Ni2": "8 Zn at 2.48 Å and 4 Ni (1 at 2.71, 1 at 2.72 and 2 at 2.75 Å)", "Ru": "8 Zn at 2.60 Å, 4 Ru (2 at 2.75, 1 at 3.06 and 1 at 3.14 Å) and 2 Ni at 2.95 Å", "Zn1, Zn2, Zn4 and Zn6": "8 Ni at 2.47 to 2.48 Å and 4 Zn at 2.70 to 2.75 Å", "Zn3 and Zn5": "4 Ni at 2.48 to 2.49 Å, 4 Ru at 2.60 Å and 3 Zn at 2.70 to 2.75 Å"}, "lowest_mixture_of_other_formulas": [{"formula": "NiZn", "space_group": "P4/mmm", "share_of_atoms": 0.8, "formation_energy_eV_per_atom": -0.254, "structure_is_from": "the Materials Project"}, {"formula": "RuZn3", "space_group": "I4/mmm", "share_of_atoms": 0.133, "formation_energy_eV_per_atom": -0.175, "structure_is_from": "the Materials Project"}, {"formula": "Ru", "share_of_atoms": 0.067}], "energy_above_that_mixture_meV_per_atom": 42}, "notes_on_the_results": {"notes": ["The crystal's relaxation began in space group P4/mmm with 10 atoms in the primitive cell, and didn't keep that symmetry.", "The formation energy is relative to ferromagnetic fcc Ni, hcp Ru and hcp Zn.", "The magnetic order is undecided, since the lowest states are too close to rank with confidence.", "Against the structure on which the magnetic orders were first compared, the lowest one's relaxation strains the crystal by up to 7.0%."]}, "run_times": {"relaxation_and_ground_state": ["The learned potential PET-OMat, first guess at the structure, which DFT may not use (10 atoms): 8 s on 4 vCPUs (Intel Xeon).", "r²SCAN single point, 5 runs (10 atoms): from 11 s (392 k-points, light settings) to 27 s (512 k-points, spin-polarised, light settings) on 4 vCPUs (AMD EPYC), summing to 99 s.", "r²SCAN single point, 11 runs (spin-polarised): from 18 s (20 atoms, 200 k-points, light settings) to 80 s (40 atoms, 288 k-points) on 16 vCPUs (AMD EPYC), summing to 7.2 min.", "r²SCAN relaxation, 5 runs (spin-polarised): from 23 s (10 atoms, 324 k-points, 6 steps) to 2.6 min (40 atoms, 288 k-points, 5 steps) on 16 vCPUs (AMD EPYC), summing to 6.7 min.", "r²SCAN single point, 2 runs (20 atoms, spin-polarised, light settings): 31 s (200 k-points) and 38 s (196 k-points) on 16 vCPUs (AMD EPYC).", "r²SCAN single point with band energies (40 atoms, 288 k-points, bands at 110 k-points, spin-polarised): 3.5 min on 16 vCPUs (AMD EPYC).", "Together these used 5.1 vCPU-hours."]}}